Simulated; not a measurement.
{"formula": "Na2MnTi2Te6", "space_group": "C2/m", "property": "band gap", "method": {"name": "HSE06, without phonons or spin–orbit coupling", "program": "dft", "known_error": "In our tests on 44 magnetic insulators of 3d metals, HSE06 missed the measured gap, mostly an edge of absorption, by 0.7 eV on average, and was usually too wide."}, "notes": ["The least direct gap is taken within one spin.", "Spin–orbit coupling, which is left out, may narrow or close this gap.", "In our tests on 257 tellurides, it took 0.2 eV off the gap in the median, and up to 0.6.", "HSE06's band edges were sought on its k-mesh, at points where the ground state's bands lie at or near their edges, and where its own levels pointed to a narrower gap. So a place that symmetry doesn't fix is usually taken from those bands, and is only rough.", "HSE06 can hold up moments and open a false gap in a compound that is really a metal, as many with one d electron or a mixed valence are.", "HSE06 with spin–orbit coupling isn't set up here for magnets.", "Coordinates of k are in the reciprocal axes of the conventional cell.", "The remaining notes are on the crystal's structure and ground state.", "r²SCAN+rVV10 can give a metal moments that are too large, or that the real one lacks, and can choose the wrong order."], "caution": "The crystal's structure or ground state is in some doubt; see the notes after the results.", "structure": {"cell": {"a": 6.869, "b": 12.155, "c": 7.834, "beta": 107.58}, "sites": [["Na", "4g", 0, 0.1584, 0], ["Mn", "2c", 0, 0, 0.5], ["Ti", "4h", 0, 0.3266, 0.5], ["Te", "4i", 0.2719, 0, 0.2937], ["Te", "8j", 0.2462, 0.1689, 0.7174]], "relaxed_in": "r²SCAN+rVV10", "starting_structure": "a calculated one from the Alexandria database"}, "values": {"band_gap_eV": 0.31, "gap_type": "between opposite spins", "valence_top_at": "Γ", "conduction_bottom_at": "near k = (0.32, 0.99, −0.33)", "least_direct_gap_eV": 0.52, "least_direct_gap_at": "Γ", "band_gap_with_spin_orbit_eV": null}, "ground_state": {"method": "r²SCAN+rVV10", "program": "dft", "energy_above_hull_meV_per_atom": 46, "band_gap_eV": 0.0, "band_gap_with_spin_orbit_eV": 0.0, "magnetic_order": "ferromagnetic", "kind_of_order_is_decided_in_this_method": false}, "notes_on_the_results": {"notes": ["The valence top is in the minority spin, and the conduction bottom in the other.", "The remaining notes are on the crystal's structure and ground state.", "The magnetic order is undecided, since the lowest states are too close to rank with confidence.", "The ground state's bands, in r²SCAN+rVV10, touch or overlap only slightly, and that functional can close a real gap.", "Spin–orbit coupling takes the ground state's density of states at the Fermi level from 0.18 to 0.27 per eV per atom."]}, "run_times": {"this_property": ["HSE06 single point with band energies, 2 runs (11 atoms, 48 k-points, bands at 5 k-points, spin-polarised): 69 to 83 s each on 16 vCPUs (Intel Xeon).", "HSE06 single point with band energies (11 atoms, 48 k-points, bands at 5 k-points, spin-polarised): 92 s on 32 vCPUs (Intel Xeon).", "PBEsol+U single point, 2 runs (11 atoms, 12 k-points, spin-polarised): 9 to 13 s each on 4 vCPUs (Intel Xeon).", "PBEsol+U search for the lowest filling of the orbitals (11 atoms, 12 k-points, spin-polarised, light settings): 5.4 min on 4 vCPUs (Intel Xeon).", "Together these used 1.9 vCPU-hours."]}}